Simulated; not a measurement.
{"material": "RuB₂ on AlAs(001)", "family": "metallic compounds on III–V and II–VI semiconductors", "design": {"semiconductor": "AlAs", "face": "(001)", "contact": "RuB2"}, "name": "RuB₂ on AlAs(001)", "semiconductor": "AlAs", "semiconductor_face": "(001)", "contact": "RuB2", "contact_structure": "relaxed from COD 1510818", "contact_space_group": "Pmmn", "spin": "none, so any magnetic order is left out", "terminating_element": null, "segregated_element": null, "method": "Periodic cells of alternating semiconductor and contact, each with two interfaces and its own orientation of the contact, which takes the strain. The learned potential PET-MAD chose each cell's endings and arrangement. Our DFT code then relaxed all but the semiconductor's middle in r²SCAN (PAW, 480 eV). A barrier joins r²SCAN's Fermi level to the bulk's HSE06 band edges through the electrostatic potential in that middle, with spin–orbit coupling in the valence edge. It and the interface energy are means of the cell's two interfaces. The interface energy is against the bulk semiconductor and the strained contact, whose strain energy is the learned potential's, at the chemical potentials given, which are in the middle of any range that is left free, and against the pure element for any added atoms. That with no reservoir has each cell at the potentials that favour it least, of those that the two crystals allow. A relaxation has settled once its forces are under 0.12 eV/Å and the next step promises under 0.03 eV, or once they are under 0.35 eV/Å and two steps have gained under 0.03 eV.", "check_against_measurements": {"summary": "This method failed its comparison with measurements on such contacts. Against 47 published barriers of cleanly laid contacts on III–V crystals, nearly all pure metals and two on an antimony-covered face, it was 0.30 eV off (root mean square), and 0.19 eV too low on average. The difference between two contacts on one crystal was 0.22 eV off, which is worse than the 0.17 eV of predicting none, though the difference between two semiconductors under one metal did beat that. These compounds, the ordered alloys and interface energies are unchecked. So these values are this method's, and aren't known to be a real contact's.", "properties": {}}, "notes": ["arsenic's chemical potential is against its layers as r²SCAN relaxed them, which lie much further apart than in grey arsenic", "every interface is clean and at 0 K; the search lets the outer 3 to 4 Å of each crystal mix, which for a reactive metal can take up most or all of the contact, as that may be only 11 Å thick", "the search is short and can miss the lowest arrangement, and the barriers have no image lowering or band bending", "the k-mesh is shifted to leave out the zone's centre, so states at a band's very edge aren't sampled; a negative barrier means that the Fermi level lies in the band, and its size is rough", "VASP supplied the band edges' small steps from the k-mesh to the true extrema, and the spin–orbit shift"], "caution": "Some of these results are doubtful; see the notes after them.", "electron_barrier_eV": 0.69, "hole_barrier_eV": 1.3, "hse06_band_gap_eV": 1.99, "interface_energy_J_per_m2": 1.68, "interface_energy_with_no_reservoir_J_per_m2": 2.15, "values_are": "means over the cells", "cells_without_a_result": 0, "barrier_standard_error_eV": 0.11, "barrier_standard_error_is": "from the difference between a cell's two interfaces", "chemical_potentials_against_the_elements_eV": {"Al": -0.63, "As": -0.63, "Ru": -0.47, "B": -0.23}, "cells": [{"contact_face": "(001)", "contact_strains_percent": [1.9, -1.1], "area_angstrom2": 80.6, "formula": "Al39As34B72Ru41", "electron_barrier_eV": 0.67, "hole_barrier_eV": 1.32, "interface_energy_J_per_m2": 1.74, "rough_electron_barriers_at_the_semiconductors_upper_and_lower_faces_from_the_field_in_its_middle_eV": [0.47, 0.88], "depth_of_the_deepest_atom_whose_bonding_differs_from_the_bulks_angstrom": 4.1, "k_mesh": [6, 2, 1], "largest_force_eV_per_angstrom": 0.069, "relaxation_settled": true, "thickest_mixed_layer_angstrom": 0.2, "contact_atoms": 113, "contact_atoms_over_3.6_angstrom_from_the_semiconductors": 65, "structure_from_the_learned_potential": {"lattice_angstrom": [[4.014, 4.014, 0.0], [-12.041, 8.028, 0.0], [1.126, 0.917, 33.212]], "species": ["Ru", "Ru", "Ru", "Ru", "Ru", "Ru", "B", "B", "B", "B", "B", "B", "B", "B", "B", "B", "B", "B", "B", "B", "B", "B", "B", "B", "B", "B", "B", "B", "B", "B", "Ru", "Ru", "Ru", "Ru", "Ru", "Ru", "Al", "Al", "Al", "Ru", "Al", "As", "As", "As", "As", "As", "Al", "Al", "Al", "Al", "Al", "As", "As", "As", "As", "As", "Al", "Al", "Al", "Al", "Al", "As", "As", "As", "As", "As", "Al", "Al", "Al", "Al", "Al", "As", "As", "As", "As", "As", "Al", "Al", "Al", "Al", "Al", "As", "As", "As", "As", "As", "Al", "Al", "Al", "Al", "Al", "As", "As", "As", "As", "As", "Al", "Al", "Al", "Al", "Al", "As", "As", "As", "As", "Al", "Al", "Al", "Ru", "Ru", "Ru", "Al", "Al", "Ru", "Ru", "Ru", "Ru", "Ru", "Ru", "Ru", "B", "B", "B", "B", "B", "B", "B", "B", "B", "B", "B", "B", "B", "B", "B", "B", "B", "B", "B", "B", "B", "B", "B", "B", "Ru", "Ru", "Ru", "Ru", "Ru", "Ru", "Ru", "Ru", "Ru", "Ru", "Ru", "Ru", "B", "B", "B", "B", "B", "B", "B", "B", "B", "B", "B", "B", "B", "B", "B", "B", "B", "B", "B", "B", "B", "B", "B", "B", "Ru", "Ru", "Ru", "Ru", "Ru", "Ru"], "cartesian_positions_angstrom": [[0.998, 3.122, -13.914], [-1.003, 1.108, -13.912], [-5.675, 9.798, -13.853], [-2.346, 6.467, -13.82], [-4.351, 4.468, -13.822], [-7.694, 7.797, -13.816], [-1.002, 3.127, -13.017], [0.982, 5.138, -13.021], [3.036, 3.116, -13.024], [0.999, 1.094, -13.013], [-9.724, 7.818, -12.985], [-7.694, 9.815, -12.995], [-7.674, 5.771, -12.962], [-5.673, 7.787, -12.954], [-0.337, 6.478, -12.955], [-2.321, 4.436, -12.942], [-4.368, 6.472, -12.921], [-6.349, 4.464, -12.914], [1.676, 2.485, -11.99], [-1.656, 1.733, -11.97], [0.394, 3.758, -11.931], [-0.39, 0.455, -11.921], [-6.31, 10.464, -11.899], [-5.028, 9.194, -11.853], [-2.992, 7.091, -11.826], [-1.705, 5.83, -11.822], [-8.36, 8.454, -11.831], [-7.083, 7.139, -11.805], [-3.707, 3.848, -11.781], [-4.93, 5.057, -11.74], [0.366, 5.768, -11.126], [-8.35, 10.466, -11.128], [-1.593, 3.706, -11.055], [-10.395, 8.518, -11.058], [-7.009, 5.138, -11.018], [-5.081, 7.16, -10.992], [1.016, 2.87, -10.035], [-1.033, 1.357, -10.006], [-2.705, 6.17, -9.871], [-7.74, 7.832, -9.902], [-5.984, 9.625, -9.895], [-6.134, 4.208, -8.644], [-10.0, 7.7, -8.622], [-2.141, 4.148, -8.563], [-5.754, 7.348, -8.561], [1.991, 4.095, -8.245], [-4.15, 4.056, -7.203], [-7.919, 7.955, -7.213], [-3.93, 8.03, -7.042], [-0.184, 4.154, -7.053], [-11.923, 7.96, -7.034], [0.008, 2.033, -5.73], [-8.041, 6.044, -5.684], [-7.997, 9.936, -5.71], [-0.028, 6.12, -5.665], [-4.004, 5.999, -5.673], [-6.021, 10.034, -4.257], [-2.007, 6.021, -4.257], [-6.021, 6.021, -4.257], [-10.034, 10.034, -4.257], [-2.007, 2.007, -4.257], [-10.034, 8.028, -2.838], [-2.007, 8.028, -2.838], [-6.021, 8.028, -2.838], [2.007, 4.014, -2.838], [-2.007, 4.014, -2.838], [-4.014, 8.028, -1.419], [0.0, 4.014, -1.419], [-4.014, 4.014, -1.419], [-8.028, 8.028, -1.419], [4.014, 4.014, -1.419], [-8.028, 6.021, 0.0], [0.0, 6.021, 0.0], [-4.014, 6.021, 0.0], [-8.028, 10.034, 0.0], [0.0, 2.007, 0.0], [-2.007, 6.021, 1.419], [2.007, 2.007, 1.419], [-2.007, 2.007, 1.419], [-6.021, 6.021, 1.419], [-6.021, 10.034, 1.419], [-2.007, 8.028, 2.838], [2.007, 4.014, 2.838], [-2.007, 4.014, 2.838], [-6.021, 8.028, 2.838], [-10.034, 8.028, 2.838], [0.0, 4.014, 4.257], [-8.028, 8.028, 4.257], [4.014, 4.014, 4.257], [-4.014, 4.014, 4.257], [-4.014, 8.028, 4.257], [-0.012, 6.049, 5.66], [-8.013, 10.019, 5.703], [0.2, 1.955, 5.757], [-4.113, 6.058, 5.71], [-8.004, 6.01, 5.66], [-5.995, 9.456, 6.984], [-1.92, 2.196, 6.88], [-2.066, 6.267, 7.018], [-9.783, 9.564, 7.334], [-6.096, 6.384, 7.23], [-2.547, 8.215, 8.431], [-1.918, 4.209, 8.237], [-9.695, 7.344, 8.58], [1.649, 4.935, 8.922], [0.802, 2.696, 9.183], [-7.221, 7.959, 9.066], [-4.168, 4.419, 9.236], [-5.91, 6.024, 10.131], [-9.303, 9.361, 10.139], [-0.449, 4.664, 10.203], [-7.537, 11.051, 10.221], [-4.185, 7.721, 10.242], [-2.535, 2.825, 10.329], [2.127, 4.029, 11.304], [-8.559, 6.724, 11.331], [-6.558, 8.684, 11.35], [-1.193, 7.403, 11.395], [-3.222, 5.384, 11.414], [0.116, 2.014, 11.402], [-8.607, 8.746, 12.075], [-6.535, 6.671, 12.096], [-9.88, 10.026, 12.096], [-5.256, 5.417, 12.125], [-1.176, 5.354, 12.129], [0.084, 4.044, 12.155], [-4.508, 8.701, 12.177], [-7.838, 12.028, 12.169], [-1.899, 2.06, 12.182], [-6.581, 10.748, 12.175], [-3.235, 7.446, 12.204], [-3.214, 3.356, 12.218], [-7.914, 6.061, 13.251], [-9.234, 7.371, 13.249], [2.805, 3.373, 13.246], [-3.88, 6.062, 13.295], [-7.217, 9.378, 13.266], [1.485, 4.69, 13.267], [-5.892, 8.062, 13.277], [-1.885, 8.06, 13.29], [0.8, 1.35, 13.279], [-0.569, 6.722, 13.294], [-2.542, 4.732, 13.312], [-0.537, 2.683, 13.305], [-7.224, 11.387, 14.157], [-2.555, 2.7, 14.154], [-5.898, 6.061, 14.128], [-9.227, 9.381, 14.103], [-0.534, 4.703, 14.138], [-3.892, 8.074, 14.181], [0.124, 2.03, 15.342], [-3.226, 5.385, 15.368], [-6.557, 8.714, 15.353], [2.135, 4.038, 15.334], [-1.223, 7.389, 15.364], [-8.568, 6.709, 15.343], [-7.885, 12.045, 16.185], [-3.214, 3.364, 16.208], [-6.545, 6.696, 16.209], [-9.886, 10.038, 16.171], [-1.203, 5.368, 16.204], [-4.543, 8.707, 16.219], [-6.57, 10.732, 16.194], [-1.901, 2.048, 16.198], [-5.241, 5.392, 16.212], [-8.58, 8.73, 16.183], [0.108, 4.056, 16.191], [-3.234, 7.397, 16.224], [0.789, 1.371, 17.277], [-2.568, 4.729, 17.325], [-5.911, 8.065, 17.322], [2.793, 3.376, 17.277], [-0.565, 6.735, 17.323], [-7.913, 6.06, 17.312], [-9.22, 7.368, 17.301], [-0.533, 2.692, 17.285], [-3.876, 6.033, 17.336], [-7.216, 9.369, 17.308], [1.473, 4.697, 17.28], [-1.867, 8.04, 17.334], [-7.227, 11.396, 18.14], [-2.552, 2.704, 18.156], [-5.892, 6.045, 18.179], [-9.24, 9.39, 18.136], [-0.54, 4.709, 18.152], [-3.89, 8.058, 18.18]]}, "structure_relaxed_in_r2scan": {"lattice_angstrom": [[4.014, 4.014, 0.0], [-12.041, 8.028, 0.0], [1.129, 0.962, 33.168]], "species": ["Ru", "Ru", "Ru", "Ru", "Ru", "Ru", "B", "B", "B", "B", "B", "B", "B", "B", "B", "B", "B", "B", "B", "B", "B", "B", "B", "B", "B", "B", "B", "B", "B", "B", "Ru", "Ru", "Ru", "Ru", "Ru", "Ru", "Al", "Al", "Al", "Ru", "Al", "As", "As", "As", "As", "As", "Al", "Al", "Al", "Al", "Al", "As", "As", "As", "As", "As", "Al", "Al", "Al", "Al", "Al", "As", "As", "As", "As", "As", "Al", "Al", "Al", "Al", "Al", "As", "As", "As", "As", "As", "Al", "Al", "Al", "Al", "Al", "As", "As", "As", "As", "As", "Al", "Al", "Al", "Al", "Al", "As", "As", "As", "As", "As", "Al", "Al", "Al", "Al", "Al", "As", "As", "As", "As", "Al", "Al", "Al", "Ru", "Ru", "Ru", "Al", "Al", "Ru", "Ru", "Ru", "Ru", "Ru", "Ru", "Ru", "B", "B", "B", "B", "B", "B", "B", "B", "B", "B", "B", "B", "B", "B", "B", "B", "B", "B", "B", "B", "B", "B", "B", "B", "Ru", "Ru", "Ru", "Ru", "Ru", "Ru", "Ru", "Ru", "Ru", "Ru", "Ru", "Ru", "B", "B", "B", "B", "B", "B", "B", "B", "B", "B", "B", "B", "B", "B", "B", "B", "B", "B", "B", "B", "B", "B", "B", "B", "Ru", "Ru", "Ru", "Ru", "Ru", "Ru"], "cartesian_positions_angstrom": [[0.989, 3.129, -13.859], [-1.018, 1.123, -13.857], [-5.703, 9.804, -13.796], [-2.376, 6.48, -13.766], [-4.372, 4.479, -13.766], [-7.728, 7.797, -13.79], [-1.024, 3.142, -12.988], [0.951, 5.151, -12.978], [3.011, 3.126, -12.981], [0.97, 1.102, -12.979], [-9.755, 7.818, -12.951], [-7.726, 9.821, -12.954], [-7.704, 5.771, -12.925], [-5.703, 7.784, -12.932], [-0.357, 6.493, -12.92], [-2.358, 4.445, -12.896], [-4.396, 6.472, -12.885], [-6.368, 4.466, -12.86], [1.656, 2.494, -11.928], [-1.681, 1.73, -11.927], [0.376, 3.77, -11.895], [-0.415, 0.46, -11.864], [-6.341, 10.441, -11.836], [-5.061, 9.195, -11.826], [-3.027, 7.098, -11.764], [-1.732, 5.85, -11.789], [-8.396, 8.454, -11.819], [-7.104, 7.134, -11.806], [-3.734, 3.864, -11.724], [-4.979, 5.041, -11.686], [0.334, 5.805, -11.077], [-8.379, 10.46, -11.084], [-1.593, 3.702, -11.006], [-10.419, 8.528, -11.024], [-7.053, 5.16, -10.967], [-5.127, 7.146, -10.982], [0.918, 2.886, -10.002], [-1.057, 1.366, -9.963], [-2.644, 6.125, -9.824], [-7.737, 7.857, -9.914], [-5.825, 9.62, -9.83], [-6.137, 4.156, -8.652], [-10.009, 7.739, -8.596], [-2.136, 4.08, -8.524], [-5.777, 7.324, -8.508], [2.025, 4.039, -8.242], [-4.162, 4.075, -7.209], [-7.926, 7.954, -7.205], [-3.933, 8.055, -7.056], [-0.165, 4.155, -7.052], [-11.898, 7.95, -7.011], [0.007, 2.035, -5.716], [-8.04, 6.048, -5.66], [-7.996, 9.936, -5.692], [-0.026, 6.13, -5.662], [-4.012, 6.018, -5.663], [-6.021, 10.034, -4.257], [-2.007, 6.021, -4.257], [-6.021, 6.021, -4.257], [-10.034, 10.034, -4.257], [-2.007, 2.007, -4.257], [-10.034, 8.028, -2.838], [-2.007, 8.028, -2.838], [-6.021, 8.028, -2.838], [2.007, 4.014, -2.838], [-2.007, 4.014, -2.838], [-4.014, 8.028, -1.419], [0.0, 4.014, -1.419], [-4.014, 4.014, -1.419], [-8.028, 8.028, -1.419], [4.014, 4.014, -1.419], [-8.028, 6.021, 0.0], [0.0, 6.021, 0.0], [-4.014, 6.021, 0.0], [-8.028, 10.034, 0.0], [0.0, 2.007, 0.0], [-2.007, 6.021, 1.419], [2.007, 2.007, 1.419], [-2.007, 2.007, 1.419], [-6.021, 6.021, 1.419], [-6.021, 10.034, 1.419], [-2.007, 8.028, 2.838], [2.007, 4.014, 2.838], [-2.007, 4.014, 2.838], [-6.021, 8.028, 2.838], [-10.034, 8.028, 2.838], [0.0, 4.014, 4.257], [-8.028, 8.028, 4.257], [4.014, 4.014, 4.257], [-4.014, 4.014, 4.257], [-4.014, 8.028, 4.257], [-0.028, 6.055, 5.642], [-8.016, 10.024, 5.677], [0.179, 1.962, 5.705], [-4.154, 6.07, 5.717], [-7.959, 5.979, 5.713], [-6.012, 9.493, 6.999], [-1.934, 2.17, 6.841], [-2.087, 6.255, 6.974], [-9.84, 9.676, 7.273], [-6.064, 6.414, 7.37], [-2.399, 8.003, 8.707], [-1.854, 4.189, 8.165], [-9.803, 7.474, 8.448], [1.669, 5.026, 8.964], [0.795, 2.737, 9.197], [-7.363, 7.968, 9.087], [-4.068, 4.615, 9.225], [-5.986, 6.06, 10.104], [-9.339, 9.407, 10.145], [-0.46, 4.677, 10.164], [-7.538, 11.102, 10.207], [-4.285, 7.804, 10.268], [-2.586, 2.941, 10.298], [2.114, 4.023, 11.328], [-8.57, 6.769, 11.353], [-6.606, 8.703, 11.362], [-1.229, 7.504, 11.354], [-3.233, 5.448, 11.43], [0.088, 2.042, 11.412], [-8.649, 8.771, 12.11], [-6.571, 6.71, 12.13], [-9.937, 10.048, 12.135], [-5.268, 5.471, 12.153], [-1.187, 5.402, 12.113], [0.066, 4.077, 12.141], [-4.539, 8.736, 12.192], [-7.86, 12.04, 12.166], [-1.93, 2.099, 12.16], [-6.615, 10.782, 12.174], [-3.282, 7.502, 12.204], [-3.243, 3.403, 12.21], [-7.95, 6.097, 13.271], [-9.279, 7.402, 13.265], [2.78, 3.403, 13.264], [-3.904, 6.12, 13.312], [-7.256, 9.419, 13.278], [1.454, 4.734, 13.263], [-5.923, 8.108, 13.3], [-1.919, 8.1, 13.284], [0.757, 1.373, 13.289], [-0.6, 6.773, 13.275], [-2.561, 4.779, 13.321], [-0.585, 2.725, 13.296], [-7.268, 11.42, 14.157], [-2.594, 2.75, 14.148], [-5.923, 6.101, 14.132], [-9.269, 9.41, 14.117], [-0.556, 4.744, 14.126], [-3.925, 8.123, 14.184], [0.081, 2.073, 15.343], [-3.256, 5.429, 15.375], [-6.585, 8.756, 15.36], [2.102, 4.077, 15.337], [-1.259, 7.429, 15.363], [-8.602, 6.758, 15.353], [-7.923, 12.09, 16.186], [-3.256, 3.412, 16.208], [-6.577, 6.739, 16.213], [-9.933, 10.084, 16.174], [-1.241, 5.415, 16.205], [-4.577, 8.756, 16.225], [-6.6, 10.77, 16.202], [-1.934, 2.089, 16.196], [-5.265, 5.428, 16.215], [-8.609, 8.772, 16.192], [0.076, 4.094, 16.188], [-3.261, 7.438, 16.229], [0.754, 1.41, 17.276], [-2.595, 4.767, 17.33], [-5.935, 8.101, 17.319], [2.76, 3.413, 17.276], [-0.598, 6.769, 17.323], [-7.937, 6.103, 17.312], [-9.259, 7.411, 17.304], [-0.575, 2.736, 17.286], [-3.909, 6.08, 17.339], [-7.257, 9.416, 17.308], [1.436, 4.742, 17.278], [-1.902, 8.085, 17.333], [-7.269, 11.435, 18.14], [-2.595, 2.742, 18.154], [-5.922, 6.086, 18.179], [-9.284, 9.427, 18.138], [-0.574, 4.738, 18.15], [-3.923, 8.105, 18.176]]}}, {"contact_face": "(001)", "contact_strains_percent": [4.3, -0.6], "area_angstrom2": 96.7, "formula": "Al53As48B112Ru59", "electron_barrier_eV": 0.8, "hole_barrier_eV": 1.2, "interface_energy_J_per_m2": 1.6, "rough_electron_barriers_at_the_semiconductors_upper_and_lower_faces_from_the_field_in_its_middle_eV": [0.53, 1.06], "depth_of_the_deepest_atom_whose_bonding_differs_from_the_bulks_angstrom": 4.1, "k_mesh": [6, 2, 1], "largest_force_eV_per_angstrom": 0.045, "relaxation_settled": true, "thickest_mixed_layer_angstrom": 0.3, "contact_atoms": 171, "contact_atoms_over_3.6_angstrom_from_the_semiconductors": 108, "structure_from_the_learned_potential": {"lattice_angstrom": [[4.014, 4.014, 0.0], [-12.041, 12.041, 0.0], [0.339, 1.257, 39.785]], "species": ["Ru", "Ru", "Ru", "Ru", "Ru", "Ru", "Ru", "B", "B", "B", "B", "B", "B", "B", "B", "B", "B", "B", "B", "B", "B", "B", "B", "B", "B", "B", "B", "B", "B", "B", "B", "B", "B", "B", "B", "Ru", "Ru", "Ru", "Ru", "Ru", "Ru", "Ru", "Al", "Al", "Al", "Al", "Ru", "Al", "Al", "As", "As", "As", "As", "As", "As", "Al", "Al", "Al", "Al", "Al", "Al", "As", "As", "As", "As", "As", "As", "Al", "Al", "Al", "Al", "Al", "Al", "As", "As", "As", "As", "As", "As", "Al", "Al", "Al", "Al", "Al", "Al", "As", "As", "As", "As", "As", "As", "Al", "Al", "Al", "Al", "Al", "Al", "As", "As", "As", "As", "As", "As", "Al", "Al", "Al", "Al", "Al", "Al", "As", "As", "As", "As", "As", "As", "Al", "Al", "Al", "Al", "Al", "Al", "As", "As", "As", "As", "As", "As", "Al", "Al", "Al", "Al", "Al", "Al", "As", "As", "As", "As", "As", "As", "Ru", "Al", "Ru", "Al", "Al", "Al", "Al", "Ru", "Ru", "Ru", "Ru", "Ru", "Ru", "Ru", "B", "B", "B", "B", "B", "B", "B", "B", "B", "B", "B", "B", "B", "B", "B", "B", "B", "B", "B", "B", "B", "B", "B", "B", "B", "B", "B", "B", "Ru", "Ru", "Ru", "Ru", "Ru", "Ru", "Ru", "Ru", "Ru", "Ru", "Ru", "Ru", "Ru", "Ru", "B", "B", "B", "B", "B", "B", "B", "B", "B", "B", "B", "B", "B", "B", "B", "B", "B", "B", "B", "B", "B", "B", "B", "B", "B", "B", "B", "B", "Ru", "Ru", "Ru", "Ru", "Ru", "Ru", "Ru", "Ru", "Ru", "Ru", "Ru", "Ru", "Ru", "Ru", "B", "B", "B", "B", "B", "B", "B", "B", "B", "B", "B", "B", "B", "B", "B", "B", "B", "B", "B", "B", "B", "B", "B", "B", "B", "B", "B", "B", "Ru", "Ru", "Ru", "Ru", "Ru", "Ru", "Ru"], "cartesian_positions_angstrom": [[-4.682, 5.778, -16.813], [-1.816, 5.192, -16.807], [-3.539, 10.399, -16.779], [3.909, 4.084, -16.765], [-9.264, 11.551, -16.742], [1.047, 4.648, -16.746], [-6.403, 10.988, -16.728], [-2.421, 8.708, -15.95], [-2.922, 6.866, -15.948], [-5.776, 7.448, -15.93], [-5.297, 9.299, -15.919], [-0.06, 6.304, -15.903], [2.15, 2.977, -15.879], [-0.729, 3.543, -15.893], [-3.589, 4.1, -15.906], [-1.208, 1.728, -15.891], [-7.502, 12.662, -15.872], [-4.632, 12.076, -15.878], [-8.169, 9.884, -15.867], [-7.0, 14.473, -15.856], [-10.382, 13.201, -15.855], [-1.594, 6.074, -14.853], [-2.07, 4.317, -14.82], [-4.425, 6.612, -14.805], [-8.371, 15.248, -14.797], [-0.864, 8.909, -14.806], [-3.736, 9.501, -14.808], [0.127, 0.915, -14.784], [0.772, 3.76, -14.778], [1.307, 5.539, -14.751], [-9.079, 12.444, -14.737], [-3.285, 11.252, -14.752], [-6.609, 10.101, -14.717], [-9.498, 10.701, -14.715], [-6.183, 11.871, -14.693], [-2.629, 7.782, -14.052], [-5.511, 8.333, -14.032], [0.204, 7.17, -13.988], [1.816, 2.117, -13.966], [-7.316, 13.578, -13.96], [-8.385, 8.969, -13.967], [-0.955, 2.622, -13.973], [-4.836, 10.656, -13.173], [-7.995, 11.382, -13.11], [-5.829, 5.975, -13.078], [-2.416, 5.384, -12.925], [0.986, 4.624, -12.841], [3.439, 4.158, -12.785], [-4.031, 7.973, -12.007], [0.341, 2.457, -11.666], [-0.305, 6.285, -11.622], [-7.824, 14.244, -11.492], [-8.035, 9.788, -11.362], [-4.205, 5.762, -11.04], [-4.032, 10.102, -10.923], [2.044, 5.849, -10.486], [-9.84, 14.054, -10.08], [-9.975, 10.088, -9.957], [-6.163, 10.033, -9.81], [-2.054, 5.998, -9.86], [-6.072, 6.041, -9.542], [2.078, 4.061, -8.706], [-1.959, 3.834, -8.732], [-10.012, 12.106, -8.576], [-6.099, 12.104, -8.49], [-2.033, 7.942, -8.354], [-6.046, 8.1, -8.298], [0.041, 3.97, -7.251], [-0.003, 0.059, -7.169], [-3.91, 3.924, -7.14], [-8.072, 12.113, -7.067], [-4.109, 12.07, -7.031], [-4.022, 7.997, -6.947], [-8.045, 10.082, -5.662], [-8.033, 14.122, -5.685], [-4.006, 5.93, -5.669], [-4.018, 10.053, -5.636], [0.01, 2.032, -5.714], [0.014, 5.944, -5.722], [-6.021, 6.021, -4.257], [-6.021, 10.034, -4.257], [-2.007, 2.007, -4.257], [-2.007, 6.021, -4.257], [-10.034, 10.034, -4.257], [2.007, 2.007, -4.257], [-6.021, 8.028, -2.838], [-6.021, 12.041, -2.838], [-2.007, 4.014, -2.838], [-2.007, 8.028, -2.838], [-10.034, 12.041, -2.838], [2.007, 4.014, -2.838], [-4.014, 4.014, -1.419], [-4.014, 8.028, -1.419], [0.0, 0.0, -1.419], [0.0, 4.014, -1.419], [-8.028, 8.028, -1.419], [-8.028, 12.041, -1.419], [-4.014, 6.021, 0.0], [-4.014, 10.034, 0.0], [0.0, 2.007, 0.0], [0.0, 6.021, 0.0], [-8.028, 10.034, 0.0], [-8.028, 14.048, 0.0], [-2.007, 2.007, 1.419], [-2.007, 6.021, 1.419], [-10.034, 10.034, 1.419], [2.007, 2.007, 1.419], [-6.021, 6.021, 1.419], [-6.021, 10.034, 1.419], [-2.007, 4.014, 2.838], [-2.007, 8.028, 2.838], [-10.034, 12.041, 2.838], [2.007, 4.014, 2.838], [-6.021, 8.028, 2.838], [-6.021, 12.041, 2.838], [0.0, 0.0, 4.257], [0.0, 4.014, 4.257], [-8.028, 8.028, 4.257], [-8.028, 12.041, 4.257], [-4.014, 4.014, 4.257], [-4.014, 8.028, 4.257], [-0.057, 2.004, 5.63], [-0.006, 6.036, 5.613], [-8.046, 9.982, 5.858], [-7.968, 14.059, 5.741], [-3.944, 6.041, 5.641], [-4.005, 10.015, 5.704], [1.956, 2.204, 6.948], [-1.924, 9.957, 6.99], [-2.057, 2.162, 7.008], [-1.952, 6.01, 7.039], [-5.92, 9.87, 7.255], [-6.087, 14.063, 7.465], [1.708, 4.197, 8.333], [-1.775, 7.993, 8.433], [-2.027, 4.075, 8.497], [-6.605, 11.792, 8.72], [-5.8, 7.533, 8.864], [-10.346, 12.834, 8.928], [-5.514, 9.697, 9.898], [-8.171, 10.173, 9.928], [-10.614, 10.729, 9.938], [-3.926, 4.607, 9.906], [-0.1, 3.703, 9.912], [3.087, 3.202, 9.991], [-3.17, 9.194, 9.984], [-7.219, 7.623, 10.996], [-4.452, 7.076, 10.992], [-8.896, 12.814, 11.032], [0.36, 1.283, 11.022], [-1.481, 6.497, 11.045], [1.412, 5.889, 11.058], [-6.059, 12.214, 11.096], [-4.972, 10.542, 11.825], [-0.372, 4.782, 11.815], [-5.51, 8.764, 11.846], [-2.144, 9.877, 11.833], [-7.129, 13.892, 11.869], [0.305, 7.598, 11.826], [-3.284, 5.37, 11.83], [-10.607, 11.649, 11.883], [2.074, 2.509, 11.863], [-0.795, 2.997, 11.847], [-2.609, 8.156, 11.859], [2.541, 4.23, 11.873], [-7.826, 11.084, 11.924], [-8.304, 9.326, 11.938], [-1.724, 5.552, 12.904], [-4.612, 6.136, 12.91], [-2.357, 2.82, 12.912], [-3.45, 10.723, 12.937], [0.528, 2.236, 12.935], [-1.237, 7.39, 12.921], [1.166, 4.996, 12.931], [-4.122, 7.953, 12.939], [-8.654, 13.714, 12.969], [-6.989, 8.521, 12.964], [0.039, 0.419, 12.969], [-9.124, 11.899, 12.99], [-6.295, 11.314, 12.997], [-5.805, 13.126, 13.013], [-5.201, 9.625, 13.809], [-6.896, 14.808, 13.842], [-3.485, 4.466, 13.8], [-0.597, 3.91, 13.807], [-2.348, 9.046, 13.822], [2.281, 3.345, 13.844], [-8.05, 10.211, 13.883], [-7.223, 7.623, 15.026], [-4.359, 7.044, 15.003], [-6.062, 12.221, 15.057], [0.263, 1.33, 15.026], [-8.915, 12.801, 15.047], [1.402, 5.912, 14.997], [-1.481, 6.473, 14.988], [-4.964, 10.534, 15.878], [-2.102, 9.959, 15.86], [-7.821, 11.122, 15.908], [2.506, 4.245, 15.878], [-10.684, 11.696, 15.894], [-0.368, 4.808, 15.854], [-3.245, 5.374, 15.848], [-5.448, 8.725, 15.868], [-2.586, 8.142, 15.855], [-8.308, 9.301, 15.904], [2.023, 2.43, 15.884], [-7.154, 13.899, 15.901], [-0.848, 2.997, 15.86], [0.289, 7.575, 15.848], [-6.968, 8.527, 16.971], [-4.108, 7.949, 16.948], [-5.816, 13.125, 16.996], [0.495, 2.236, 16.97], [-8.68, 13.706, 16.989], [-2.377, 2.801, 16.949], [-1.237, 7.378, 16.94], [-6.295, 11.31, 16.993], [-3.436, 10.728, 16.967], [-9.16, 11.894, 16.991], [1.158, 5.008, 16.954], [0.016, 0.427, 16.974], [-1.716, 5.57, 16.941], [-4.586, 6.138, 16.947], [-5.197, 9.624, 17.818], [-2.335, 9.048, 17.8], [-8.061, 10.21, 17.84], [2.256, 3.338, 17.825], [-6.915, 14.807, 17.84], [-0.614, 3.904, 17.806], [-3.483, 4.467, 17.796], [-7.218, 7.632, 19.03], [-4.35, 7.048, 19.011], [-6.064, 12.226, 19.054], [0.252, 1.325, 19.038], [-8.923, 12.8, 19.053], [1.395, 5.904, 19.023], [-1.477, 6.472, 19.009], [-4.966, 10.542, 19.884], [-2.101, 9.961, 19.86], [-7.826, 11.124, 19.905], [2.495, 4.235, 19.891], [-10.689, 11.697, 19.902], [-0.373, 4.799, 19.873], [-3.245, 5.368, 19.859], [-5.446, 8.728, 19.874], [-2.579, 8.146, 19.858], [-8.308, 9.31, 19.901], [2.016, 2.427, 19.895], [-7.156, 13.9, 19.906], [-0.855, 2.992, 19.876], [0.29, 7.572, 19.863], [-6.969, 8.538, 20.974], [-4.104, 7.955, 20.95], [-5.817, 13.13, 21.004], [0.49, 2.232, 20.98], [-8.68, 13.706, 20.999], [-2.382, 2.794, 20.968], [-1.235, 7.377, 20.95], [-6.298, 11.319, 21.001], [-3.436, 10.734, 20.968], [-9.163, 11.894, 21.0], [1.15, 5.001, 20.976], [0.005, 0.42, 20.985], [-1.72, 5.562, 20.951], [-4.585, 6.136, 20.947], [-5.196, 9.628, 21.819], [-2.335, 9.05, 21.797], [-8.062, 10.216, 21.849], [2.253, 3.332, 21.843], [-6.914, 14.81, 21.85], [-0.62, 3.894, 21.825], [-3.487, 4.462, 21.808]]}, "structure_relaxed_in_r2scan": {"lattice_angstrom": [[4.014, 4.014, 0.0], [-12.041, 12.041, 0.0], [0.353, 1.263, 39.777]], "species": ["Ru", "Ru", "Ru", "Ru", "Ru", "Ru", "Ru", "B", "B", "B", "B", "B", "B", "B", "B", "B", "B", "B", "B", "B", "B", "B", "B", "B", "B", "B", "B", "B", "B", "B", "B", "B", "B", "B", "B", "Ru", "Ru", "Ru", "Ru", "Ru", "Ru", "Ru", "Al", "Al", "Al", "Al", "Ru", "Al", "Al", "As", "As", "As", "As", "As", "As", "Al", "Al", "Al", "Al", "Al", "Al", "As", "As", "As", "As", "As", "As", "Al", "Al", "Al", "Al", "Al", "Al", "As", "As", "As", "As", "As", "As", "Al", "Al", "Al", "Al", "Al", "Al", "As", "As", "As", "As", "As", "As", "Al", "Al", "Al", "Al", "Al", "Al", "As", "As", "As", "As", "As", "As", "Al", "Al", "Al", "Al", "Al", "Al", "As", "As", "As", "As", "As", "As", "Al", "Al", "Al", "Al", "Al", "Al", "As", "As", "As", "As", "As", "As", "Al", "Al", "Al", "Al", "Al", "Al", "As", "As", "As", "As", "As", "As", "Ru", "Al", "Ru", "Al", "Al", "Al", "Al", "Ru", "Ru", "Ru", "Ru", "Ru", "Ru", "Ru", "B", "B", "B", "B", "B", "B", "B", "B", "B", "B", "B", "B", "B", "B", "B", "B", "B", "B", "B", "B", "B", "B", "B", "B", "B", "B", "B", "B", "Ru", "Ru", "Ru", "Ru", "Ru", "Ru", "Ru", "Ru", "Ru", "Ru", "Ru", "Ru", "Ru", "Ru", "B", "B", "B", "B", "B", "B", "B", "B", "B", "B", "B", "B", "B", "B", "B", "B", "B", "B", "B", "B", "B", "B", "B", "B", "B", "B", "B", "B", "Ru", "Ru", "Ru", "Ru", "Ru", "Ru", "Ru", "Ru", "Ru", "Ru", "Ru", "Ru", "Ru", "Ru", "B", "B", "B", "B", "B", "B", "B", "B", "B", "B", "B", "B", "B", "B", "B", "B", "B", "B", "B", "B", "B", "B", "B", "B", "B", "B", "B", "B", "Ru", "Ru", "Ru", "Ru", "Ru", "Ru", "Ru"], "cartesian_positions_angstrom": [[-4.688, 5.787, -16.799], [-1.816, 5.175, -16.804], [-3.563, 10.388, -16.763], [3.911, 4.082, -16.764], [-9.265, 11.55, -16.724], [1.046, 4.642, -16.774], [-6.418, 10.985, -16.717], [-2.43, 8.709, -15.947], [-2.92, 6.863, -15.956], [-5.785, 7.437, -15.924], [-5.303, 9.293, -15.916], [-0.07, 6.302, -15.914], [2.143, 2.986, -15.9], [-0.731, 3.54, -15.915], [-3.602, 4.1, -15.905], [-1.21, 1.728, -15.908], [-7.5, 12.65, -15.851], [-4.645, 12.065, -15.851], [-8.18, 9.874, -15.849], [-7.018, 14.466, -15.834], [-10.382, 13.2, -15.864], [-1.596, 6.058, -14.851], [-2.062, 4.33, -14.812], [-4.432, 6.6, -14.774], [-8.369, 15.267, -14.796], [-0.862, 8.921, -14.783], [-3.736, 9.5, -14.78], [0.124, 0.911, -14.786], [0.771, 3.773, -14.803], [1.301, 5.541, -14.789], [-9.118, 12.447, -14.722], [-3.287, 11.223, -14.726], [-6.628, 10.099, -14.694], [-9.518, 10.703, -14.705], [-6.207, 11.833, -14.643], [-2.635, 7.77, -14.065], [-5.505, 8.332, -14.042], [0.225, 7.161, -13.99], [1.801, 2.14, -13.994], [-7.345, 13.581, -13.947], [-8.406, 8.973, -13.958], [-0.954, 2.63, -14.009], [-4.843, 10.639, -13.166], [-8.049, 11.384, -13.096], [-5.83, 5.962, -13.043], [-2.526, 5.388, -12.949], [0.986, 4.65, -12.852], [3.428, 4.134, -12.792], [-4.023, 8.015, -12.004], [0.327, 2.491, -11.672], [-0.324, 6.33, -11.626], [-7.815, 14.247, -11.477], [-8.004, 9.699, -11.398], [-4.17, 5.822, -10.993], [-3.999, 10.161, -10.923], [2.013, 5.853, -10.478], [-9.832, 14.062, -10.08], [-9.936, 10.08, -9.97], [-6.141, 10.033, -9.833], [-2.02, 5.991, -9.847], [-6.062, 6.03, -9.52], [2.073, 4.057, -8.689], [-1.95, 3.829, -8.71], [-10.002, 12.102, -8.577], [-6.092, 12.1, -8.494], [-2.025, 7.932, -8.34], [-6.036, 8.109, -8.301], [0.045, 3.969, -7.233], [0.006, 0.049, -7.171], [-3.906, 3.934, -7.132], [-8.064, 12.112, -7.072], [-4.1, 12.07, -7.04], [-4.019, 8.005, -6.945], [-8.045, 10.082, -5.66], [-8.032, 14.118, -5.679], [-4.006, 5.938, -5.658], [-4.016, 10.06, -5.63], [0.013, 2.024, -5.705], [0.015, 5.95, -5.71], [-6.021, 6.021, -4.257], [-6.021, 10.034, -4.257], [-2.007, 2.007, -4.257], [-2.007, 6.021, -4.257], [-10.034, 10.034, -4.257], [2.007, 2.007, -4.257], [-6.021, 8.028, -2.838], [-6.021, 12.041, -2.838], [-2.007, 4.014, -2.838], [-2.007, 8.028, -2.838], [-10.034, 12.041, -2.838], [2.007, 4.014, -2.838], [-4.014, 4.014, -1.419], [-4.014, 8.028, -1.419], [0.0, 0.0, -1.419], [0.0, 4.014, -1.419], [-8.028, 8.028, -1.419], [-8.028, 12.041, -1.419], [-4.014, 6.021, 0.0], [-4.014, 10.034, 0.0], [0.0, 2.007, 0.0], [0.0, 6.021, 0.0], [-8.028, 10.034, 0.0], [-8.028, 14.048, 0.0], [-2.007, 2.007, 1.419], [-2.007, 6.021, 1.419], [-10.034, 10.034, 1.419], [2.007, 2.007, 1.419], [-6.021, 6.021, 1.419], [-6.021, 10.034, 1.419], [-2.007, 4.014, 2.838], [-2.007, 8.028, 2.838], [-10.034, 12.041, 2.838], [2.007, 4.014, 2.838], [-6.021, 8.028, 2.838], [-6.021, 12.041, 2.838], [0.0, 0.0, 4.257], [0.0, 4.014, 4.257], [-8.028, 8.028, 4.257], [-8.028, 12.041, 4.257], [-4.014, 4.014, 4.257], [-4.014, 8.028, 4.257], [-0.039, 2.012, 5.63], [-0.003, 6.035, 5.593], [-8.048, 9.981, 5.861], [-7.977, 14.068, 5.742], [-3.966, 6.035, 5.634], [-3.995, 10.012, 5.712], [1.958, 2.257, 6.978], [-1.924, 9.915, 7.023], [-2.055, 2.155, 6.997], [-1.955, 6.03, 7.018], [-5.918, 9.902, 7.257], [-6.102, 14.061, 7.468], [1.666, 4.257, 8.401], [-1.744, 7.948, 8.493], [-2.035, 4.089, 8.408], [-6.676, 11.783, 8.716], [-5.792, 7.484, 8.901], [-10.376, 12.88, 8.94], [-5.556, 9.68, 9.889], [-8.187, 10.146, 9.928], [-10.603, 10.746, 9.934], [-3.848, 4.628, 9.884], [-0.195, 3.67, 9.887], [3.069, 3.151, 9.986], [-3.178, 9.231, 9.974], [-7.207, 7.638, 11.049], [-4.451, 7.091, 11.017], [-8.917, 12.778, 11.076], [0.355, 1.262, 11.04], [-1.52, 6.531, 11.01], [1.431, 5.848, 11.023], [-6.043, 12.224, 11.083], [-4.976, 10.544, 11.83], [-0.39, 4.782, 11.785], [-5.514, 8.763, 11.874], [-2.164, 9.884, 11.845], [-7.121, 13.893, 11.864], [0.308, 7.586, 11.796], [-3.266, 5.37, 11.812], [-10.614, 11.646, 11.911], [2.08, 2.486, 11.866], [-0.823, 2.98, 11.83], [-2.604, 8.174, 11.852], [2.527, 4.202, 11.87], [-7.827, 11.064, 11.928], [-8.285, 9.348, 11.946], [-1.722, 5.566, 12.881], [-4.601, 6.128, 12.922], [-2.372, 2.796, 12.886], [-3.455, 10.722, 12.96], [0.509, 2.231, 12.942], [-1.239, 7.397, 12.902], [1.158, 4.977, 12.911], [-4.123, 7.96, 12.965], [-8.646, 13.706, 12.985], [-6.99, 8.527, 12.995], [0.027, 0.4, 12.99], [-9.123, 11.886, 13.02], [-6.291, 11.322, 12.999], [-5.806, 13.129, 13.015], [-5.199, 9.632, 13.821], [-6.904, 14.801, 13.857], [-3.479, 4.461, 13.768], [-0.622, 3.907, 13.772], [-2.342, 9.049, 13.82], [2.259, 3.323, 13.838], [-8.049, 10.213, 13.887], [-7.224, 7.625, 15.036], [-4.359, 7.054, 15.005], [-6.057, 12.224, 15.065], [0.276, 1.313, 15.026], [-8.903, 12.789, 15.057], [1.413, 5.9, 14.983], [-1.479, 6.479, 14.976], [-4.958, 10.545, 15.884], [-2.095, 9.97, 15.863], [-7.815, 11.127, 15.918], [2.507, 4.246, 15.871], [-10.678, 11.698, 15.901], [-0.367, 4.809, 15.831], [-3.242, 5.378, 15.828], [-5.445, 8.72, 15.873], [-2.578, 8.136, 15.852], [-8.304, 9.292, 15.915], [2.021, 2.416, 15.885], [-7.156, 13.884, 15.907], [-0.845, 2.99, 15.838], [0.293, 7.57, 15.826], [-6.961, 8.536, 16.978], [-4.101, 7.959, 16.948], [-5.815, 13.132, 17.003], [0.492, 2.242, 16.961], [-8.68, 13.714, 16.993], [-2.377, 2.807, 16.928], [-1.232, 7.385, 16.926], [-6.289, 11.299, 16.997], [-3.432, 10.716, 16.973], [-9.16, 11.881, 16.998], [1.154, 4.997, 16.935], [0.014, 0.412, 16.969], [-1.715, 5.559, 16.922], [-4.582, 6.128, 16.941], [-5.187, 9.624, 17.825], [-2.323, 9.045, 17.796], [-8.056, 10.208, 17.848], [2.249, 3.342, 17.82], [-6.919, 14.802, 17.847], [-0.619, 3.904, 17.788], [-3.479, 4.464, 17.779], [-7.218, 7.633, 19.028], [-4.349, 7.05, 19.002], [-6.064, 12.221, 19.054], [0.262, 1.314, 19.028], [-8.915, 12.794, 19.052], [1.404, 5.903, 19.004], [-1.472, 6.469, 18.992], [-4.961, 10.555, 19.89], [-2.096, 9.974, 19.86], [-7.822, 11.133, 19.916], [2.498, 4.246, 19.878], [-10.682, 11.701, 19.909], [-0.372, 4.808, 19.858], [-3.246, 5.379, 19.851], [-5.443, 8.715, 19.881], [-2.576, 8.138, 19.853], [-8.306, 9.294, 19.912], [2.023, 2.414, 19.891], [-7.153, 13.882, 19.912], [-0.849, 2.981, 19.859], [0.291, 7.565, 19.849], [-6.965, 8.536, 20.981], [-4.101, 7.954, 20.95], [-5.814, 13.126, 21.011], [0.496, 2.232, 20.964], [-8.681, 13.702, 21.004], [-2.377, 2.8, 20.95], [-1.237, 7.378, 20.939], [-6.294, 11.314, 21.01], [-3.432, 10.733, 20.973], [-9.16, 11.889, 21.008], [1.147, 4.999, 20.957], [0.013, 0.412, 20.977], [-1.72, 5.559, 20.936], [-4.582, 6.135, 20.945], [-5.188, 9.627, 21.811], [-2.327, 9.048, 21.78], [-8.059, 10.213, 21.848], [2.253, 3.346, 21.822], [-6.924, 14.803, 21.845], [-0.618, 3.887, 21.798], [-3.487, 4.46, 21.79]]}}, {"contact_face": "(001)", "contact_strains_percent": [4.3, -3.3], "area_angstrom2": 80.6, "formula": "Al40As35B96Ru52", "electron_barrier_eV": 0.6, "hole_barrier_eV": 1.39, "interface_energy_J_per_m2": 1.7, "depth_of_the_deepest_atom_whose_bonding_differs_from_the_bulks_angstrom": 5.6, "k_mesh": [4, 4, 1], "largest_force_eV_per_angstrom": 0.08, "relaxation_settled": true, "thickest_mixed_layer_angstrom": 1.7, "contact_atoms": 148, "contact_atoms_over_3.6_angstrom_from_the_semiconductors": 93, "structure_from_the_learned_potential": {"lattice_angstrom": [[4.014, 8.028, 0.0], [-8.028, 4.014, 0.0], [4.216, 0.751, 37.167]], "species": ["Ru", "Ru", "Ru", "Ru", "Ru", "Ru", "B", "B", "B", "B", "B", "B", "B", "B", "B", "B", "B", "B", "B", "B", "B", "B", "B", "B", "B", "B", "B", "B", "B", "B", "Ru", "Ru", "Ru", "Ru", "Ru", "Ru", "Al", "Al", "Al", "Al", "Ru", "Ru", "As", "Al", "As", "As", "As", "As", "Al", "Al", "Al", "Al", "Al", "As", "As", "As", "As", "As", "Al", "Al", "Al", "Al", "Al", "As", "As", "As", "As", "As", "Al", "Al", "Al", "Al", "Al", "As", "As", "As", "As", "As", "Al", "Al", "Al", "Al", "Al", "As", "As", "As", "As", "As", "Al", "Al", "Al", "Al", "Al", "As", "As", "As", "As", "As", "Al", "Al", "Al", "Al", "Al", "Ru", "As", "As", "As", "As", "As", "Al", "Al", "Al", "Ru", "Al", "Al", "Ru", "Ru", "Ru", "Ru", "Ru", "Ru", "B", "B", "B", "B", "B", "B", "B", "B", "B", "B", "B", "B", "B", "B", "B", "B", "B", "B", "B", "B", "B", "B", "B", "B", "Ru", "Ru", "Ru", "Ru", "Ru", "Ru", "Ru", "Ru", "Ru", "Ru", "Ru", "Ru", "B", "B", "B", "B", "B", "B", "B", "B", "B", "B", "B", "B", "B", "B", "B", "B", "B", "B", "B", "B", "B", "B", "B", "B", "Ru", "Ru", "Ru", "Ru", "Ru", "Ru", "Ru", "Ru", "Ru", "Ru", "Ru", "Ru", "B", "B", "B", "B", "B", "B", "B", "B", "B", "B", "B", "B", "B", "B", "B", "B", "B", "B", "B", "B", "B", "B", "B", "B", "Ru", "Ru", "Ru", "Ru", "Ru", "Ru"], "cartesian_positions_angstrom": [[1.78, 4.989, -14.008], [-3.555, 4.343, -13.992], [-2.214, 6.992, -13.989], [0.458, 2.317, -13.995], [-0.874, 9.688, -13.951], [3.136, 7.673, -13.952], [-4.392, 9.737, -13.114], [-2.737, 8.917, -13.108], [1.263, 6.905, -13.082], [-1.683, 5.074, -13.073], [-0.061, 4.242, -13.074], [-3.016, 2.407, -13.086], [-0.365, 7.728, -13.073], [-5.402, 3.61, -13.072], [-4.073, 6.27, -13.071], [-7.033, 4.419, -13.07], [-1.386, 1.589, -13.081], [-5.718, 7.079, -13.071], [-2.75, 3.927, -12.042], [-5.457, 8.606, -12.032], [0.993, 5.372, -12.009], [-4.311, 4.741, -11.996], [-2.989, 7.415, -12.004], [-6.768, 5.962, -12.01], [-1.413, 6.619, -11.984], [-0.311, 2.703, -11.993], [2.339, 8.053, -11.99], [-1.695, 10.067, -11.98], [-0.099, 9.285, -11.975], [-4.09, 11.289, -11.972], [-3.566, 9.375, -11.223], [-0.896, 4.638, -11.163], [0.49, 7.385, -11.148], [-4.867, 6.68, -11.162], [-2.228, 1.929, -11.158], [-6.222, 3.998, -11.124], [-3.735, 3.789, -10.118], [-2.491, 6.47, -10.076], [2.025, 5.482, -10.093], [0.351, 1.936, -10.03], [-0.921, 9.65, -10.02], [3.132, 7.722, -9.942], [1.064, 8.503, -8.974], [-3.246, 10.165, -8.913], [-1.817, 4.374, -8.628], [-6.11, 7.562, -8.642], [-5.66, 3.907, -8.498], [-2.108, 8.043, -8.297], [-0.163, 0.126, -7.495], [0.039, 3.98, -7.102], [-3.713, 4.074, -7.071], [-4.226, 7.985, -7.025], [-0.124, 8.036, -6.899], [0.025, 10.105, -5.647], [-3.997, 6.019, -5.632], [-4.076, 10.136, -5.791], [-0.033, 1.944, -5.759], [0.031, 5.969, -5.656], [2.007, 6.021, -4.257], [-2.007, 2.007, -4.257], [-2.007, 6.021, -4.257], [-2.007, 10.034, -4.257], [-6.021, 6.021, -4.257], [2.007, 8.028, -2.838], [-2.007, 4.014, -2.838], [-2.007, 8.028, -2.838], [-6.021, 4.014, -2.838], [2.007, 4.014, -2.838], [-4.014, 8.028, -1.419], [4.014, 8.028, -1.419], [0.0, 4.014, -1.419], [0.0, 8.028, -1.419], [-4.014, 4.014, -1.419], [-4.014, 10.034, 0.0], [0.0, 2.007, 0.0], [0.0, 6.021, 0.0], [-4.014, 2.007, 0.0], [-4.014, 6.021, 0.0], [-2.007, 6.021, 1.419], [-2.007, 10.034, 1.419], [-6.021, 6.021, 1.419], [2.007, 6.021, 1.419], [-2.007, 2.007, 1.419], [-2.007, 8.028, 2.838], [-6.021, 4.014, 2.838], [2.007, 4.014, 2.838], [2.007, 8.028, 2.838], [-2.007, 4.014, 2.838], [0.0, 4.014, 4.257], [0.0, 8.028, 4.257], [-4.014, 4.014, 4.257], [-4.014, 8.028, 4.257], [0.0, 0.0, 4.257], [-0.09, 5.99, 5.709], [-4.041, 2.008, 5.719], [-3.956, 6.059, 5.726], [-3.965, 10.071, 5.67], [-0.028, 1.963, 5.657], [-2.044, 1.668, 7.07], [-6.019, 6.138, 6.996], [2.013, 5.986, 6.959], [-2.005, 10.216, 7.162], [-2.168, 6.498, 7.41], [-0.229, 5.544, 8.43], [-5.824, 4.26, 8.562], [1.892, 4.097, 8.513], [1.473, 7.745, 8.618], [-1.254, 3.186, 8.746], [-2.777, 8.578, 8.793], [-0.702, 7.469, 9.985], [-3.322, 2.332, 10.048], [-2.057, 5.093, 10.066], [-4.698, 9.43, 10.031], [-3.642, 11.656, 10.068], [-6.316, 6.282, 10.14], [-4.702, 4.414, 11.091], [-2.007, 9.693, 11.108], [0.663, 5.099, 11.146], [2.012, 7.757, 11.147], [-0.656, 2.407, 11.158], [-3.337, 7.125, 11.157], [-3.897, 9.036, 11.946], [2.516, 5.831, 11.961], [-2.567, 1.687, 11.993], [-1.235, 4.352, 12.002], [-6.556, 3.676, 11.996], [0.115, 7.025, 12.004], [-4.143, 2.459, 12.009], [-0.094, 0.48, 12.008], [-5.229, 6.378, 12.006], [-2.817, 5.14, 12.022], [-1.448, 7.79, 12.018], [1.214, 3.156, 12.035], [-5.498, 4.825, 13.043], [-3.885, 4.003, 13.043], [1.191, 8.179, 13.06], [-1.186, 9.352, 13.054], [-0.156, 5.475, 13.061], [-2.805, 10.181, 13.056], [-1.49, 2.809, 13.07], [-2.543, 6.672, 13.069], [-4.174, 7.494, 13.072], [1.484, 4.674, 13.077], [2.825, 7.372, 13.083], [0.147, 2.002, 13.093], [-4.679, 9.446, 13.94], [-0.666, 7.414, 13.978], [-7.35, 4.078, 13.981], [-3.346, 2.078, 13.984], [-2.015, 4.738, 13.985], [-6.016, 6.759, 13.994], [0.664, 5.079, 15.152], [-3.348, 7.087, 15.151], [-0.672, 2.404, 15.161], [-4.686, 4.414, 15.152], [2.004, 7.764, 15.153], [-2.007, 9.761, 15.148], [-1.484, 7.828, 16.027], [2.532, 5.824, 16.02], [-2.823, 5.153, 16.031], [1.192, 3.148, 16.035], [-4.161, 2.479, 16.028], [-0.144, 0.47, 16.031], [0.144, 7.013, 16.029], [-3.874, 9.025, 16.018], [-1.196, 4.338, 16.032], [-5.207, 6.345, 16.034], [-2.534, 1.665, 16.031], [-6.545, 3.668, 16.029], [-2.536, 6.683, 17.105], [1.478, 4.677, 17.103], [-3.876, 4.007, 17.106], [0.14, 1.999, 17.11], [-1.199, 9.357, 17.102], [2.815, 7.351, 17.103], [-0.144, 5.487, 17.107], [-4.157, 7.496, 17.104], [-1.482, 2.811, 17.113], [-5.496, 4.818, 17.108], [1.193, 8.163, 17.108], [-2.82, 10.167, 17.1], [-0.67, 7.425, 17.977], [-4.683, 9.432, 17.972], [-2.009, 4.75, 17.98], [-6.02, 6.757, 17.98], [-3.347, 2.074, 17.978], [-7.358, 4.079, 17.978], [0.662, 5.079, 19.182], [-3.35, 7.085, 19.182], [-0.674, 2.404, 19.186], [-4.689, 4.411, 19.185], [2.002, 7.756, 19.182], [-2.014, 9.763, 19.178], [-1.484, 7.827, 20.052], [2.529, 5.819, 20.05], [-2.822, 5.149, 20.058], [1.191, 3.142, 20.057], [-4.16, 2.477, 20.052], [-0.146, 0.471, 20.056], [0.138, 7.015, 20.054], [-3.878, 9.02, 20.049], [-1.201, 4.337, 20.058], [-5.215, 6.344, 20.056], [-2.536, 1.664, 20.054], [-6.551, 3.672, 20.055], [-2.535, 6.679, 21.129], [1.477, 4.674, 21.128], [-3.874, 4.005, 21.136], [0.138, 1.999, 21.138], [-1.2, 9.355, 21.122], [2.816, 7.347, 21.128], [-0.151, 5.49, 21.13], [-4.164, 7.493, 21.128], [-1.485, 2.812, 21.138], [-5.499, 4.817, 21.138], [1.19, 8.16, 21.13], [-2.829, 10.17, 21.122], [-0.673, 7.427, 22.008], [-4.686, 9.427, 22.003], [-2.008, 4.75, 22.012], [-6.022, 6.758, 22.009], [-3.35, 2.068, 22.0], [-7.362, 4.077, 22.005]]}, "structure_relaxed_in_r2scan": {"lattice_angstrom": [[4.014, 8.028, 0.0], [-8.028, 4.014, 0.0], [4.256, 0.745, 37.175]], "species": ["Ru", "Ru", "Ru", "Ru", "Ru", "Ru", "B", "B", "B", "B", "B", "B", "B", "B", "B", "B", "B", "B", "B", "B", "B", "B", "B", "B", "B", "B", "B", "B", "B", "B", "Ru", "Ru", "Ru", "Ru", "Ru", "Ru", "Al", "Al", "Al", "Al", "Ru", "Ru", "As", "Al", "As", "As", "As", "As", "Al", "Al", "Al", "Al", "Al", "As", "As", "As", "As", "As", "Al", "Al", "Al", "Al", "Al", "As", "As", "As", "As", "As", "Al", "Al", "Al", "Al", "Al", "As", "As", "As", "As", "As", "Al", "Al", "Al", "Al", "Al", "As", "As", "As", "As", "As", "Al", "Al", "Al", "Al", "Al", "As", "As", "As", "As", "As", "Al", "Al", "Al", "Al", "Al", "Ru", "As", "As", "As", "As", "As", "Al", "Al", "Al", "Ru", "Al", "Al", "Ru", "Ru", "Ru", "Ru", "Ru", "Ru", "B", "B", "B", "B", "B", "B", "B", "B", "B", "B", "B", "B", "B", "B", "B", "B", "B", "B", "B", "B", "B", "B", "B", "B", "Ru", "Ru", "Ru", "Ru", "Ru", "Ru", "Ru", "Ru", "Ru", "Ru", "Ru", "Ru", "B", "B", "B", "B", "B", "B", "B", "B", "B", "B", "B", "B", "B", "B", "B", "B", "B", "B", "B", "B", "B", "B", "B", "B", "Ru", "Ru", "Ru", "Ru", "Ru", "Ru", "Ru", "Ru", "Ru", "Ru", "Ru", "Ru", "B", "B", "B", "B", "B", "B", "B", "B", "B", "B", "B", "B", "B", "B", "B", "B", "B", "B", "B", "B", "B", "B", "B", "B", "Ru", "Ru", "Ru", "Ru", "Ru", "Ru"], "cartesian_positions_angstrom": [[1.758, 4.983, -14.014], [-3.57, 4.336, -14.021], [-2.226, 6.997, -14.003], [0.438, 2.322, -14.019], [-0.906, 9.685, -13.974], [3.123, 7.662, -13.984], [-4.426, 9.736, -13.133], [-2.752, 8.909, -13.128], [1.252, 6.893, -13.105], [-1.714, 5.078, -13.08], [-0.089, 4.245, -13.071], [-3.047, 2.406, -13.124], [-0.392, 7.721, -13.094], [-5.42, 3.611, -13.091], [-4.089, 6.259, -13.089], [-7.055, 4.424, -13.099], [-1.391, 1.584, -13.12], [-5.743, 7.074, -13.087], [-2.786, 3.918, -12.058], [-5.478, 8.587, -12.019], [0.974, 5.361, -11.992], [-4.33, 4.705, -12.025], [-2.997, 7.402, -12.01], [-6.795, 5.964, -12.027], [-1.443, 6.615, -11.966], [-0.322, 2.702, -12.02], [2.35, 8.065, -12.012], [-1.721, 10.077, -11.981], [-0.118, 9.303, -11.991], [-4.091, 11.292, -11.987], [-3.591, 9.359, -11.255], [-0.944, 4.616, -11.148], [0.498, 7.408, -11.175], [-4.882, 6.632, -11.16], [-2.246, 1.932, -11.226], [-6.242, 4.014, -11.144], [-3.685, 3.935, -10.128], [-2.534, 6.528, -10.074], [1.989, 5.488, -10.086], [0.306, 2.033, -10.074], [-0.903, 9.715, -10.018], [3.132, 7.752, -9.963], [1.06, 8.503, -8.977], [-3.261, 10.181, -8.974], [-1.772, 4.565, -8.562], [-6.084, 7.574, -8.629], [-5.658, 3.919, -8.549], [-2.09, 8.096, -8.312], [-0.148, 0.084, -7.47], [0.072, 3.957, -7.109], [-3.709, 4.068, -7.12], [-4.187, 7.989, -7.03], [-0.104, 8.028, -6.9], [0.025, 10.11, -5.651], [-4.001, 6.002, -5.64], [-4.061, 10.118, -5.747], [-0.022, 1.926, -5.745], [0.032, 5.952, -5.642], [2.007, 6.021, -4.257], [-2.007, 2.007, -4.257], [-2.007, 6.021, -4.257], [-2.007, 10.034, -4.257], [-6.021, 6.021, -4.257], [2.007, 8.028, -2.838], [-2.007, 4.014, -2.838], [-2.007, 8.028, -2.838], [-6.021, 4.014, -2.838], [2.007, 4.014, -2.838], [-4.014, 8.028, -1.419], [4.014, 8.028, -1.419], [0.0, 4.014, -1.419], [0.0, 8.028, -1.419], [-4.014, 4.014, -1.419], [-4.014, 10.034, 0.0], [0.0, 2.007, 0.0], [0.0, 6.021, 0.0], [-4.014, 2.007, 0.0], [-4.014, 6.021, 0.0], [-2.007, 6.021, 1.419], [-2.007, 10.034, 1.419], [-6.021, 6.021, 1.419], [2.007, 6.021, 1.419], [-2.007, 2.007, 1.419], [-2.007, 8.028, 2.838], [-6.021, 4.014, 2.838], [2.007, 4.014, 2.838], [2.007, 8.028, 2.838], [-2.007, 4.014, 2.838], [0.0, 4.014, 4.257], [0.0, 8.028, 4.257], [-4.014, 4.014, 4.257], [-4.014, 8.028, 4.257], [0.0, 0.0, 4.257], [-0.102, 6.002, 5.718], [-4.087, 2.019, 5.681], [-3.999, 6.062, 5.732], [-4.005, 10.081, 5.655], [-0.079, 1.972, 5.658], [-2.134, 1.771, 7.104], [-6.074, 6.191, 7.036], [1.994, 6.103, 7.015], [-2.046, 10.304, 7.134], [-2.188, 6.545, 7.385], [-0.287, 5.53, 8.406], [-5.805, 4.284, 8.574], [1.891, 4.186, 8.535], [1.336, 7.85, 8.641], [-1.076, 3.165, 8.755], [-2.693, 8.634, 8.771], [-0.778, 7.351, 9.991], [-3.198, 2.446, 10.035], [-2.184, 5.086, 9.983], [-4.624, 9.385, 10.06], [-3.662, 11.654, 10.02], [-6.288, 6.287, 10.136], [-4.64, 4.389, 11.064], [-2.015, 9.655, 11.14], [0.725, 5.068, 11.143], [2.044, 7.68, 11.132], [-0.621, 2.37, 11.153], [-3.33, 7.082, 11.2], [-3.871, 8.985, 11.995], [2.555, 5.793, 11.98], [-2.563, 1.646, 11.95], [-1.23, 4.34, 11.953], [-6.542, 3.659, 11.967], [0.122, 7.001, 11.968], [-4.117, 2.395, 11.953], [-0.06, 0.424, 11.986], [-5.218, 6.358, 11.997], [-2.766, 5.097, 11.999], [-1.425, 7.753, 12.004], [1.253, 3.136, 12.031], [-5.484, 4.794, 13.034], [-3.854, 3.964, 13.041], [1.206, 8.154, 13.035], [-1.154, 9.322, 13.058], [-0.148, 5.436, 13.047], [-2.793, 10.154, 13.077], [-1.487, 2.784, 13.055], [-2.528, 6.629, 13.086], [-4.171, 7.478, 13.098], [1.509, 4.65, 13.094], [2.85, 7.34, 13.082], [0.161, 1.966, 13.093], [-4.672, 9.421, 13.979], [-0.648, 7.378, 13.965], [-7.334, 4.04, 13.975], [-3.34, 2.039, 13.972], [-2.005, 4.696, 13.98], [-6.003, 6.732, 13.996], [0.685, 5.056, 15.145], [-3.334, 7.066, 15.149], [-0.654, 2.382, 15.146], [-4.67, 4.395, 15.133], [2.03, 7.749, 15.143], [-1.989, 9.749, 15.143], [-1.471, 7.809, 16.015], [2.537, 5.812, 16.022], [-2.809, 5.134, 16.018], [1.198, 3.126, 16.028], [-4.148, 2.461, 16.013], [-0.131, 0.455, 16.02], [0.167, 6.995, 16.017], [-3.85, 9.004, 16.022], [-1.178, 4.316, 16.019], [-5.188, 6.321, 16.029], [-2.515, 1.646, 16.016], [-6.525, 3.651, 16.021], [-2.51, 6.661, 17.102], [1.498, 4.654, 17.102], [-3.854, 3.986, 17.098], [0.157, 1.978, 17.105], [-1.174, 9.334, 17.098], [2.836, 7.334, 17.1], [-0.14, 5.473, 17.099], [-4.151, 7.481, 17.104], [-1.476, 2.796, 17.104], [-5.486, 4.801, 17.1], [1.198, 8.151, 17.098], [-2.811, 10.153, 17.099], [-0.656, 7.404, 17.97], [-4.672, 9.414, 17.972], [-1.994, 4.731, 17.971], [-6.007, 6.738, 17.974], [-3.336, 2.053, 17.968], [-7.346, 4.057, 17.972], [0.678, 5.063, 19.173], [-3.336, 7.072, 19.174], [-0.66, 2.39, 19.179], [-4.671, 4.397, 19.176], [2.021, 7.747, 19.175], [-1.995, 9.753, 19.174], [-1.474, 7.818, 20.041], [2.536, 5.81, 20.042], [-2.812, 5.141, 20.045], [1.196, 3.131, 20.045], [-4.153, 2.465, 20.041], [-0.138, 0.46, 20.047], [0.16, 7.001, 20.044], [-3.856, 9.007, 20.046], [-1.179, 4.324, 20.046], [-5.192, 6.327, 20.044], [-2.516, 1.647, 20.044], [-6.529, 3.655, 20.046], [-2.516, 6.67, 21.122], [1.498, 4.657, 21.12], [-3.85, 3.987, 21.127], [0.154, 1.983, 21.133], [-1.18, 9.338, 21.123], [2.834, 7.334, 21.126], [-0.137, 5.481, 21.12], [-4.155, 7.486, 21.123], [-1.48, 2.804, 21.131], [-5.488, 4.804, 21.128], [1.199, 8.149, 21.129], [-2.82, 10.156, 21.122], [-0.662, 7.409, 22.004], [-4.682, 9.417, 22.002], [-1.991, 4.744, 22.003], [-6.01, 6.734, 21.998], [-3.34, 2.053, 21.994], [-7.348, 4.056, 22.002]]}}], "notes_on_the_results": {"notes": ["in 1 of its 3 cells the two crystals have mixed, so the interface isn't abrupt: the barrier there is that of the mixed layer found, and not of the contact's own crystal and face, and the interface energy includes the heat of that reaction, as far as this thin cell and short search let it go", "the search could add or remove atoms at the chemical potentials given, as if from a reservoir, and the interface energy includes what that gained; had the two crystals been their only source, with pure elements left over, the same cells would give 2.15 J/m², or less if those elements reacted in turn"]}, "run_times": ["structure search with the learned potential PET-MAD, 7 runs (124 to 272 atoms): 695 to 1,328 s each on 16 vCPUs (AMD EPYC, Intel Xeon).", "r²SCAN relaxation in our DFT code, 3 runs (186 to 272 atoms): 300 to 480 s each on 16 vCPUs (AMD EPYC).", "r²SCAN single point in our DFT code (186 atoms): 924 s on 16 vCPUs (AMD EPYC).", "r²SCAN single point in our DFT code, 2 runs (223 to 272 atoms): 234 to 523 s each on 60 vCPUs (AMD EPYC, Intel Xeon)."]}